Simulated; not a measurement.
{"formula": "AuSbTe", "space_group": "C2/c", "property": "electronic permittivity and Born charges", "method": {"name": "HSE06 perturbation theory, with the ions held, on the structure from r²SCAN+rVV10", "program": "dft", "known_error": "In our tests of HSE06 on 19 crystals without moments, the electronic permittivity was typically 2% from the measured one, and at worst 35% too low."}, "notes": ["The structure's stability wasn't tested in HSE06.", "The values leave out spin–orbit coupling.", "The remaining notes are on the crystal's structure and ground state.", "Without spin–orbit coupling, a narrow gap in r²SCAN+rVV10 of a compound of Sb, Te, Hg or Tl can be too wide as well as too narrow."], "caution": "Some of these results are doubtful; see the notes after them.", "values": {"electronic_permittivity": null, "refractive_index": null, "principal_refractive_indices": null, "birefringence": null, "reflectance_below_the_gap": null, "electronic_polarisability_Å3_per_formula_unit": null, "electronic_permittivity_tensor": null, "born_charges_e": null}, "structure": {"cell": {"a": 12.053, "b": 4.527, "c": 12.442, "beta": 106}, "sites": [["Au", "8f", 0.1282, 0.2249, 0.1273], ["Sb", "8f", 0.0296, 0.2185, 0.9045], ["Te", "8f", 0.1995, 0.1507, 0.3544]], "relaxed_in": "r²SCAN+rVV10", "starting_structure": "a calculated one from the Open Quantum Materials Database"}, "ground_state": {"method": "r²SCAN+rVV10", "program": "dft", "energy_above_hull_meV_per_atom": 0, "magnetic_order": "none"}, "notes_on_the_results": {"notes": ["The numbers that follow are only as calculated, and are too unsure to count as results. The response to a field didn't converge with the k-points of our usual mesh, and no finer one was run.", "Electronic permittivity ε∞, with the ions held: 19.93 along b, and from 24.80 to 28.29 in the plane of a and c, with a mean of 24.34. Well below the gap and above the vibrations, the mean gives a refractive index of 4.933, and the birefringence is 0.854.", "Born charges in e, as means over directions: Au +0.46 (principal values +0.04, +0.38 and +0.96), Sb +1.93 (principal values +1.16, +1.31 and +3.31), Te −2.39 (principal values −4.09, −1.68 and −1.40).", "Where the gap without exact exchange is narrow or closed, as it is here, HSE06's electronic permittivity can be far off."]}, "run_times": {"this_property": ["HSE06 single point (12 atoms, 30 k-points): 27 s on 16 vCPUs (AMD EPYC).", "HSE06 DFPT permittivity and Born charges with their ground state (12 atoms, 30 k-points): 14 min on 32 vCPUs (AMD EPYC).", "Together these used 7.7 vCPU-hours."]}}